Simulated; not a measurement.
{"formula": "In2(BF4)F", "space_group": "Cm", "property": "spin–orbit splittings at the band edges", "method": {"name": "r²SCAN with spin–orbit coupling", "program": "dft", "known_error": "In our tests on 11 semiconductors with no atom heavier than tellurium, r²SCAN's split-off energies were typically 5% under the measured ones (in Carrier and Wei, arXiv:cond-mat/0403409), while its gaps are usually too narrow, and its spin splittings have had only one test against measurement (Sakano et al., arXiv:1205.3005)."}, "notes": ["The bands, and so the gap, were made self-consistent with spin–orbit coupling, with no atom moved.", "Coordinates of k are in the reciprocal axes of the conventional cell.", "The remaining notes are on the crystal's structure and ground state.", "The gap of a halide in r²SCAN+rVV10 is typically 25 to 35% too narrow, by our tests."], "values": {"r²SCAN_gap_without_the_coupling_eV": 1.16, "r²SCAN_gap_with_the_coupling_eV": 1.18, "valence_top_at": "near k = (0, 1, 0.25)", "conduction_bottom_at": "near k = (0, 1, 0.42)", "valence_spin_splitting_meV": 7, "conduction_spin_splitting_meV": 2, "conduction_spin_splitting_coefficient_α_eV_Å": 0.35}, "structure": {"cell": {"a": 5.496, "b": 8.391, "c": 5.816, "beta": 104.47}, "sites": [["In", "4b", 0, 0.2232, 0], ["B", "2a", 0.3703, 0, 0.4653], ["F", "2a", 0.1222, 0, 0.3071], ["F", "2a", 0.5452, 0, 0.3303], ["F", "2a", 0.9545, 0, 0.8119], ["F", "4b", 0.3922, 0.1382, 0.6023]], "relaxed_in": "r²SCAN+rVV10", "starting_structure": "a calculated one from the Alexandria database"}, "ground_state": {"method": "r²SCAN+rVV10", "program": "dft", "energy_above_hull_meV_per_atom": 38, "magnetic_order": "none"}, "notes_on_the_results": {"notes": ["Without the coupling, neither edge is a threefold level that lies clear of the other bands, so no split-off energy is given.", "Spins at the valence edge: the band's two branches lie 7.3 meV apart. The edge is a valley away from the k-points at which time reversal makes them meet, so it has no linear coefficient. Of such points the band comes nearest to the edge at the zone-boundary point k = (0, 1, 0), 3.6 meV lower, near which its branches part by 2αk, with α of 0.28 eV Å roughly along [1 0 0] and next to nothing across it.", "Spins at the conduction edge: the band's two branches lie 1.6 meV apart. The edge lies 0.093 Å⁻¹ from the zone-boundary point k = (0, 1, 0.5), where time reversal makes them meet, and under 1 meV lower than the band there. Near that point they part by 2αk, with a linear coefficient α of 0.35 eV Å along [1 0 0] and next to nothing across it. The edge was found in a direction in which α is under 0.05 eV Å. The spins keep mostly to one axis, along [0 1 0]. Their component along it makes up 100% of their squared length, with each direction of k weighted by its splitting squared. Rashba's pattern makes up 49% of the spins' squared length, with the same weights."]}, "run_times": {"this_property": ["r²SCAN single point, 2 runs (8 atoms): 9 s (84 k-points) and 15 s (288 k-points) on 4 vCPUs (AMD EPYC).", "r²SCAN single point with band energies, 2 runs (8 atoms, 84 k-points): 8 s (bands at 26 k-points) and 17 s (bands at 150 k-points) on 4 vCPUs (AMD EPYC).", "r²SCAN+SOC single point with band energies (8 atoms, 84 k-points, with a search for the band edges over many further k-points): 15 s on 16 vCPUs (AMD EPYC).", "Together these used 7.3 vCPU-minutes."]}}